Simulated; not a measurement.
{"formula": "C12H32Se2Si4", "space_group": "P-1", "property": "Bader charges", "method": {"name": "r²SCAN+rVV10, with Bader's analysis of the density", "program": "our DFT code", "known_error": "In our tests on over 100 crystals, our DFT code's and VASP's mean charges of an element differed by 0.01 e in the median, and by about 0.3 e at most, in perchlorates, where our DFT code's match a calculation with all the electrons."}, "notes": ["Sites are numbered by element in the order of the structure's list, and are given only where an element's atoms differ by 0.05 e or more.", "A Bader charge is not an oxidation state: in a salt it's usually smaller, and in an alloy it also counts how the atoms share the space.", "Our own script averages the atoms' charges, and gives any maximum of the density on a bond between two like atoms of a non-metal or metalloid to those atoms.", "The remaining notes are on the crystal's structure and ground state.", "In a crystal of molecules, the gap in r²SCAN+rVV10 was typically 35 to 45% narrower than by G₀W₀ in our tests."], "structure": {"cell": {"a": 6.082, "b": 7.926, "c": 11.332, "alpha": 103.24, "beta": 95.37, "gamma": 106.63}, "sites": [["Si", "2i", 0.1194, 0.3813, 0.2169], ["Si", "2i", 0.1561, 0.1433, 0.3005], ["C", "2i", 0.0097, 0.539, 0.3294], ["C", "2i", 0.099, 0.7155, 0.931], ["C", "2i", 0.1219, 0.9686, 0.6487], ["C", "2i", 0.2303, 0.9642, 0.1844], ["C", "2i", 0.397, 0.2373, 0.4378], ["C", "2i", 0.4056, 0.5167, 0.1853], ["H", "2i", 0.0135, 0.3519, 0.7096], ["H", "2i", 0.1089, 0.0851, 0.6157], ["H", "2i", 0.1583, 0.5331, 0.6504], ["H", "2i", 0.1324, 0.5999, 0.416], ["H", "2i", 0.1586, 0.8724, 0.5733], ["H", "2i", 0.1735, 0.6126, 0.9505], ["H", "2i", 0.2384, 0.8349, 0.9256], ["H", "2i", 0.2713, 0.018, 0.7233], ["H", "2i", 0.3115, 0.883, 0.2289], ["H", "2i", 0.3492, 0.0288, 0.1292], ["H", "2i", 0.3598, 0.3394, 0.5089], ["H", "2i", 0.3814, 0.6149, 0.1355], ["H", "2i", 0.4192, 0.1294, 0.4783], ["H", "2i", 0.4376, 0.697, 0.5879], ["H", "2i", 0.4902, 0.4303, 0.1297], ["H", "2i", 0.4731, 0.406, 0.7292], ["Se", "2i", 0.0498, 0.2002, 0.9311]], "relaxed_in": "r²SCAN+rVV10", "starting_structure": "a measured one from the Crystallography Open Database"}, "values": {"mean_charges_e": {"Si": 2.17, "C": -0.82, "H": 0.03, "Se": 0.16}, "charges_of_unlike_sites_e": {"Si1": 2.2, "Si2": 2.14, "C1": -0.78, "C2": -0.89, "C3": -0.78, "C4": -0.89, "C5": -0.77, "C6": -0.79}, "mean_basin_volumes_Å3": {"Si": 8.8, "C": 14.0, "H": 7.2, "Se": 29.8}}, "ground_state": {"method": "r²SCAN+rVV10", "program": "our DFT code", "energy_above_hull_meV_per_atom": 115, "magnetic_order": "none"}, "run_times": {"this_property": ["Our DFT code, r²SCAN+rVV10 single point with Bader charges (50 atoms, 90 k-points): 27 s on 16 vCPUs (AMD EPYC)."]}}